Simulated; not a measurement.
{"formula": "NdAuSn", "space_group": "P6_3/mmc", "property": "plasma frequency and Fermi velocity", "method": {"name": "r²SCAN", "program": "Our DFT code and BoltzTraP2 26.3.1", "known_error": "In our tests on 28 metals, its plasma frequencies missed the measured ones by 13% in the median and were mostly too high, most of all in the magnets Fe and FeSn, at 1.7 and 2.6 times the measured."}, "notes": ["BoltzTraP2 interpolated the bands from 720 irreducible k-points. The sums over the Fermi surface are at 300 K, without spin–orbit coupling. The plasma frequency is Drude's, unscreened. All electrons are taken to have one mean free path λ, which isn't calculated. Correlations that make electrons heavier are left out.", "The remaining notes are on the crystal's structure and ground state.", "A real form can lie above another if it is made at high pressure or temperature. DFT can also misrank two forms, as r²SCAN puts rutile above anatase, and hcp Co above bcc.", "Nd is calculated as trivalent, with its 4f electrons held in the core, so their moment and levels are left out. Its PAW file is pslibrary's, regenerated with an added f projector that was set by agreement with VASP.", "The ground state's values with spin–orbit coupling are our DFT code's without it, plus the changes that VASP finds in r²SCAN, since our DFT code can't add it with our PAW files that hold 4f electrons in the core."], "structure": {"cell": {"a": 4.682, "c": 8.071}, "sites": [["Nd", "2a", 0, 0, 0], ["Au", "2c", "1/3", "2/3", 0.25], ["Sn", "2d", "1/3", "2/3", 0.75]], "relaxed_in": "r²SCAN", "starting_structure": "a calculated one from the Materials Project"}, "values": {"plasma_frequency_eV": 2.4, "rms_fermi_velocity_1e5_m_per_s": 4.01, "resistivity_times_mean_free_path_1e-16_ohm_m2": 42.8, "lowest_plasma_frequency_eV": 1.53, "highest_plasma_frequency_eV": 2.74, "resistivity_times_mean_free_path_along_best_axis_1e-16_ohm_m2": 34.6, "resistivity_times_mean_free_path_along_worst_axis_1e-16_ohm_m2": 82.2}, "ground_state": {"method": "r²SCAN", "program": "our DFT code", "energy_above_hull_meV_per_atom": 75, "magnetic_order_without_4f_moments": "none"}, "notes_on_the_results": {"notes": ["The plasma frequency is 2.74 eV in the ab plane and 1.53 along c, with a root mean square of 2.40. On their own k-mesh, these sums have 0.35 states per eV and atom at the Fermi level.", "The resistivity times λ is 34.6 × 10⁻¹⁶ Ω m² in the ab plane and 82.2 along c, with a harmonic mean of 42.8.", "The remaining notes are on the crystal's structure and ground state.", "The crystal lies 75 meV per atom above another structure of this formula, one built by analogy with a form of SmAuSn, in space group F-43m."]}, "run_times": {"this_property": ["Our DFT code, r²SCAN single point with band energies, 2 runs (6 atoms, 405 k-points): 13 s (bands at 56 k-points) and 14 s (bands at 120 k-points) on 4 vCPUs (AMD EPYC).", "Our DFT code, r²SCAN single point with band energies, 5 runs (6 atoms, 405 k-points): from 9 s (bands at 320 k-points) to 11 s (bands at 720 k-points) on 16 vCPUs (AMD EPYC), summing to 50 s.", "BoltzTraP2, band interpolation and Boltzmann transport, 4 runs (6 atoms, 6 bands): from 5 s (120 irreducible k-points) to 10 s (720 irreducible k-points) on 4 vCPUs (AMD EPYC), summing to 29 s.", "Together these used 17 vCPU-minutes."]}}